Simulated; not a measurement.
{"formula": "CaCuO2", "space_group": "P2_1/m", "property": "altermagnetism and spin splitting", "method": {"name": "r²SCAN+U (U = 3 eV on Cu)", "program": "dft", "known_error": "Its classing of a given order agreed with a second analysis for all 137 antiferromagnets in our tests, so it is as sure as the calculated order and structure."}, "notes": ["The remaining notes are on the crystal's structure and ground state.", "In our tests on ten oxides and oxychlorides of divalent Cu, the gap in r²SCAN with a U missed measured ones by 0.4 eV on average, and was from 1.0 too narrow to 0.4 too wide.", "r²SCAN+U can choose the wrong magnetic order, or give one to a crystal that really has none."], "caution": "The crystal's structure or ground state is in some doubt; see the notes after the results.", "structure": {"cell": {"a": 3.441, "b": 4.442, "c": 6.608, "beta": 103.06}, "sites": [["Ca", "2e", 0.2444, 0.25, 0.3591], ["Cu", "2e", 0.2781, 0.25, 0.869], ["O", "2e", 0.6642, 0.25, 0.1185], ["O", "2e", 0.8592, 0.25, 0.6265]], "relaxed_in": "r²SCAN+U (U = 3 eV on Cu)", "starting_structure": "a calculated one from the Open Quantum Materials Database"}, "values": {"is_altermagnet": false, "largest_spin_moment_within_a_sphere_μB": 0.6}, "measured": ["Measured on CaCuO2 (P4/mmm): ordered moment 0.51 μB (for Cu)."], "ground_state": {"method": "r²SCAN+U", "program": "dft", "energy_above_hull_meV_per_atom": 83, "magnetic_order": "antiferromagnetic"}, "notes_on_the_results": {"notes": ["In the calculated order, spins are opposed in half of the Cu–Cu pairs at 3.01 Å and in none at 3.44 Å. The real crystal's pattern can be another.", "It isn't an altermagnet, since a translation takes one spin's atoms to the other's, which makes the two spins' bands the same at every k-point. None of the orders that were searched is one.", "The remaining notes are on the crystal's structure and ground state.", "Another structure of this formula, one from the Materials Project in space group P4/mmm, lies 71 meV per atom below the crystal.", "In its magnetic order, a distortion strains the crystal by up to 0.2% and shifts atoms by up to 0.03 Å, which is averaged out in the structure that is given."]}}